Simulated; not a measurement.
{"step": "SiI* → I* + Si*", "face": "MnP-type RhSi(011)", "about": "Part of a network of reactions for the thermal atomic layer deposition of RhSi on itself. The slab was cut from the crystal at rev-vdW-DF2's lattice (a = 5.570, b = 3.107, c = 6.393 Å), and is 7.0 Å thick, with its lowest 50% of atoms held and Si outermost. In rev-vdW-DF2 it had the lowest surface energy of 38 endings of 9 low-index faces that aren't polar, each in its smallest cell, at chemical potentials midway between those of the film's equilibria with its two neighbouring solids. In rev-vdW-DF2's tests of this slab with Cl, CO and an adatom, a finer k-mesh than the energies' moved an energy of adsorption by up to 0.02 eV (1.2%), and more held layers by 0.05 eV (3.8%), where the percentages are of those energies' mean size. The film is taken to be this form of the crystal, though it may grow in another, or be amorphous.", "method": "Plane-wave PAW DFT in our DFT code. rev-vdW-DF2 made the structures and vibrations, from starts that learned potentials proposed, and r²SCAN+rVV10, optB88-vdW and RPBE are single points on those structures. optB88-vdW is close kin to rev-vdW-DF2, so their agreement shows little, and RPBE has no dispersion, so it binds large fragments too weakly. A star marks what is adsorbed. Each fragment is alone in its cell on a clean face, where a film that grows is crowded and rough. Energies are electronic, with no zero-point energy unless they say so. The slab is Rh48Si48, with its lowest 48 atoms held, in a cell of 1.58 nm² by 22.5 Å, with a dipole correction. Its k-mesh is 2×2 shifted for structures and 2×2 shifted for energies, which are extrapolated from a Gaussian smearing of 0.2 eV. Each energy had a search for lower electronic states. rev-vdW-DF2's also tested for a magnet, and the other methods have spin only where it found one. Wavenumbers are with the slab held still, so by the reduced mass the stretch of a bond to one of its atoms is too low, by up to about half where that atom is much the lighter. Reactants and products are each at their lowest found, and apart, from runs that aren't among those timed here. Atoms count as bonded within 1.22 times the sum of their covalent radii plus 0.1 Å, and hollows of different stacking aren't told apart.", "search": "The learned potential PET-MAD began 18 scans and 40 guesses with the bonds half made, and refined the lowest, which it also tried at 24 other places. Another learned potential climbed from 32 copies of the lowest tops. DFT tried 3 of the lowest paths, and a lower one may exist. Moves between sites and conformers are taken to be faster than the step. One calculator jumped between all these structures, which is the likely cause of any warning on its trajectory's energy.", "known_errors": ["Against 15 barriers of small molecules on Ru, Rh, Ir and NiAl, derived from measurements (three are those of functionals that match molecular beams, one of them RPBE), the mean absolute error was 0.41 eV (46% of the mean size) in rev-vdW-DF2, 0.50 (55%) in r²SCAN+rVV10, 0.35 (39%) in optB88-vdW and 0.16 (18%) in RPBE. On average rev-vdW-DF2 put the 7 from the gas 0.56 eV (77%) too low, the 5 splittings on the surface 0.29 eV (31%) too low and the 3 recombinations 0.28 eV (22%) too high. In rev-vdW-DF2, 29 differences between them of over 0.2 eV (0.87 on average) were 58% off, and 86% had the right sign. So rev-vdW-DF2 missed our pass mark (0.2 eV and 25%, with differences under 50% off and 85% right in sign). RPBE met it. Trends between faces are barely tested. No measured case had a halogen, a precursor or a large ligand, or was on Mo or a silicide.", "A random 162 steps were searched again on PET-MAD alone, about three times as hard and from another seed. In rev-vdW-DF2 its top was over 0.1 eV lower (about 14% of a typical barrier) in 24, and that much higher in 11. Only 10 of the lower ones were converged saddles that lead to the products, and those were at most 0.5 eV lower.", "As a test of the program alone, VASP made r²SCAN+rVV10 single points on the same structures for 1099 steps of smaller fragments without spin. Its barriers differed from our DFT code's by a mean 0.004 eV (0.6% of their mean size), and by at most 0.03."], "outcome": "The top is a saddle that was converged on DFT's forces, with a negative curvature along its mode. DFT relaxations from its two sides gave the structures before and after it. Those could stop at 0.05 eV/Å, so either may be a shelf and no true minimum.", "top_above_the_reactants_eV": {"rev-vdW-DF2": 0.13, "r²SCAN+rVV10": 0.17, "optB88-vdW": 0.15, "RPBE": 0.21, "range": "0.08 eV, 48% of their mean size (0.04 eV without RPBE)"}, "reaction_energy_eV": {"rev-vdW-DF2": -0.35, "r²SCAN+rVV10": -0.31, "optB88-vdW": -0.34, "RPBE": -0.01, "range": "0.34 eV, 135% of their mean size (0.04 eV without RPBE)", "signs": "too near zero to tell"}, "rates": {"about": "By transition-state theory, at kT/h over the highest in free energy of the top and the two sides, with no tunnelling, diffusion or count of equivalent paths. Where two fragments meet, a constant is per site, and is to be multiplied by both coverages. The adsorbate's atoms vibrate harmonically on a rigid slab, with imaginary modes and those under 50 cm⁻¹ raised to that, which understates the entropy of what is loosely bound.", "°C": [200, 300, 400], "forward": {"rev-vdW-DF2_zero_point_change_to_the_top_eV": -0.01, "rev-vdW-DF2_prefactor_over_the_top_at_300_°C_per_s": "1.5e+12", "log10_rate_constant_per_s": {"rev-vdW-DF2": [10.8, 11.1, 11.2], "r²SCAN+rVV10": [10.4, 10.7, 11.0], "optB88-vdW": [10.7, 10.9, 11.1], "RPBE": [10.0, 10.4, 10.7], "range": [0.8, 0.7, 0.5], "range_without_RPBE": [0.4, 0.4, 0.2]}}, "backward": {"rev-vdW-DF2_zero_point_change_to_the_top_eV": 0.0, "rev-vdW-DF2_prefactor_over_the_top_at_300_°C_per_s": "1.5e+12", "log10_rate_constant_per_s": {"rev-vdW-DF2": [7.0, 7.9, 8.6], "r²SCAN+rVV10": [7.1, 8.0, 8.6], "optB88-vdW": [7.0, 7.9, 8.5], "RPBE": [9.8, 10.2, 10.5], "range": [2.8, 2.3, 2.0], "range_without_RPBE": [0.1, 0.1, 0.1]}}}, "in_rev-vdW-DF2": {"apart": {"SiI*": "Si to 3 Rh and 2 Si", "I*": "I to 2 Rh and 1 Si", "Si*": "Si to 4 Rh and 2 Si"}, "along_the_path": {"before": {"eV_against_the_top_on_the_structures_mesh": -0.14, "parting_Si1–I2_Å": 2.49, "bonded": "Si to 3 Rh and 2 Si"}, "top": {"eV_against_the_top_on_the_structures_mesh": 0.0, "parting_Si1–I2_Å": 2.67, "bonded": "Si to 3 Rh and 2 Si; I to 1 Si"}, "after": {"eV_against_the_top_on_the_structures_mesh": -0.27, "parting_Si1–I2_Å": 3.87, "bonded": "Si to 4 Rh and 2 Si; I to 1 Si"}}, "at_the_top": {"bonds_to_the_slab_Å": {"Si1–Rh(s)": [2.41, 2.44, 2.58], "Si1–Si(s)": [2.47, 2.62], "I2–Si(s)": [3.0]}, "own_bonds_Å": {"Si1–I2": 2.67}, "bader_charge_e": 0.26, "bader_charges_e": {"Si1": 0.57, "I2": -0.32}, "work_function_eV": {"clean": 4.84, "with_it": 4.81}, "d_band_centre_of_the_bonded_atoms_when_clean_eV": -2.07, "largest_move_of_a_slab_atom_Å": 0.23, "wavenumbers_cm-1": "23i 30 87 180 219 350", "structure_Å": "Si1 0.00 0.00 0.87; I2 -1.31 0.88 3.03; Si(s) -0.16 0.32 -1.57; Rh(s) 0.50 -1.87 -0.55; Rh(s) -2.07 -0.81 -0.45; Rh(s) 2.01 0.64 -0.37; Si(s) -2.01 1.52 0.18"}}, "run_times": ["a search for a fragment's poses with the learned potential PET-MAD (98 atoms): 147 s on 16 vCPUs (Intel Xeon).", "a search for a step's saddles with the learned potential PET-MAD (98 atoms): 801 s on 16 vCPUs (AMD EPYC).", "rev-vdW-DF2 search for a saddle and its ends in our DFT code, with the learned potential PET-MAD choosing the steps, 2 runs (98 atoms): 436 to 787 s each on 16 vCPUs (AMD EPYC).", "rev-vdW-DF2 relaxation of a slab in our DFT code (96 atoms): 34 s on 16 vCPUs (AMD EPYC).", "rev-vdW-DF2 single point on a slab in our DFT code, with a search for lower electronic states, 3 runs (96 to 98 atoms): 20 to 525 s each on 16 vCPUs (AMD EPYC, Intel Xeon).", "r²SCAN+rVV10 single point on a slab in our DFT code, with a search for lower electronic states, 2 runs (96 to 98 atoms): 98 to 155 s each on 16 vCPUs (AMD EPYC).", "optB88-vdW single point on a slab in our DFT code, with a search for lower electronic states, 2 runs (96 to 98 atoms): 34 to 44 s each on 16 vCPUs (AMD EPYC).", "RPBE single point on a slab in our DFT code, with a search for lower electronic states, 2 runs (96 to 98 atoms): 19 to 28 s each on 16 vCPUs (AMD EPYC).", "searches for saddles and their ends with a learned potential, and not DFT (98 atoms): 16 s on one shared H100.", "rev-vdW-DF2 force constants of an adsorbate by finite differences in our DFT code (98 atoms): 300 s on 16 vCPUs (AMD EPYC)."]}